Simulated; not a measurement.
{"film": "Ir", "face": "Ir(111)", "precursor": "Ir(CH2CHCH2)(CO)3", "co_reactants": ["H2"], "about": "A calculated cycle of thermal atomic layer deposition (ALD), in growth on one face of the film itself, so it says nothing of nucleation on another material. Its values are calculated, and use a measurement only where they say so. The precursor and the process may never have been tried, and volatility wasn't calculated. * marks an adsorbed species, (g) a gas and (s) a solid. Formulas show which atoms are joined, and no multiple bonds.", "caveat": "In rev-vdW-DF2's tests of this slab with Cl, CO and an adatom, a finer k-mesh than the energies' moved an energy of adsorption by up to 0.02 eV (1.0%), a wider cell (where the site was the same) by 0.05 eV (2.3%), and more held layers by 0.06 eV (2.9%), where the percentages are of those energies' mean size.", "series": ["Thermal ALD on Ir(111) with H2, in which the metal's precursor changes", "Thermal ALD on Ir(111) from Ir(CH2CHCH2)(CO)3, in which the co-reactant changes", "Thermal ALD from Ir(CH2CHCH2)(CO)3 and H2, in which the film or its face changes"], "method": {"slab": "The slab was cut from the crystal at rev-vdW-DF2's lattice (a = 3.859 Å), and is 11.1 Å thick, with its lowest 67% of atoms held.", "dft": "Plane-wave PAW DFT in our DFT code. Each adsorbed fragment and each step was calculated alone on a slab about 11 to 14 Å wide. Learned potentials proposed poses and paths, and rev-vdW-DF2 gave the structures and the adsorbates' harmonic vibrations. r²SCAN+rVV10, optB88-vdW and RPBE are single points on those. optB88-vdW is close kin to rev-vdW-DF2, so their agreement shows little. RPBE has no dispersion, and can leave a molecule unbound on those structures, which acts as a false barrier to its landing, so its kinetics means little for bulky precursors.", "network": "The steps were listed by rule: the loss of each ligand, the scissions of small fragments, chosen transfers of H and of ligands, and the ways to volatile products. A step outside that list may be faster. A metal complex or silane that any of our cycles doses is taken only in the pose in which it lands, even where a step makes it on the face. Some have a form that is lower by 0.2 to about 2 eV, so such a step can be far too slow. A larger ligand breaks down only by the one or two routes that a rough search with the learned potential PET-MAD found easiest, and takes H in one order. That choice matters: for one Ru precursor, adding other cycles' carbon fragments cut the growth 7 to 600 times, and the precursor's own deposition thousands of times.", "rates": "Harmonic transition-state theory, on the adsorbates' own modes less a saddle's lowest, with those under 50 cm⁻¹ raised to that, and ideal gases with their full entropy. There's no tunnelling, and equivalent paths count once. Diffusion and a molecule's landing in its adsorbed state are assumed to have no barrier. An atom joins or leaves a solid, with no barrier, as a bare adatom. On a flat face a lone one usually lies well above the solid, so the last ligand may leave more easily at a real step or island. A metal atom can also do so with one of the face's O, as at a kink, and in a further run with one halogen. Either can give etching, which may or may not be real. Where DFT's layers of a compound film's own elements, or of Al or Zn, gather into islands, atoms also pass straight between those and the solids, which can speed etching as well as growth, though a step's values are a lone adatom's. Other atoms first have to leave theirs.", "simulation": "Our own mean-field rate equations, with 15 sites a nm² and nothing fitted to measurements, ran from the clean face for up to 100 cycles. Residues can go on building up for thousands, so even a growth that isn't marked as still changing may later fall, or stop. By-products never return, one with a metal, Si or B but no C or H leaves no faster than its vapour pressure in that functional allows (where it isn't also a reactant, and the calculated solids and 100 Pa of O2 can make it up; RPBE's is often many powers of ten above the others', and can give false etching), and the face keeps its structure. In a cycle, residues stay on top and block the face, and a solid that their chemical potentials favour is only noted. The precursor was also run by itself, on the steps that all its cycles on this face share, and once more with its metal's carbides, nitrides, oxides and phosphides free to grow and one atomic layer of the film within reach. Any carbon of its own can also become graphite, with no barrier, in a third such run, and in no other. In those three its own O, and its N except on a nitride, are crowded as its other fragments are. No other solid has a surface of its own, so the model can miss the growth of an oxide that ends a real window. The cycles ended sooner only where they repeated exactly, or were very slow to integrate. Any others are marked as still changing if their deposit varied by over 5% plus 0.005 atoms a nm² in the last 30, unless they swing. A swing's mean can depend on the time steps. Bare foreign adatoms that are under 1e-20 a site name no solid, unless the face also holds islands of them, or bare carbon chains.", "crowding": "A fragment's binding weakens as in DFT's layers of it, or of one with the same two or more atoms other than H, and steeply beyond the densest, which a small cell can make too sharp for a large ligand. Any other, and NH3, is raised by the layer's spreading pressure times its van der Waals footprint, and if it's volatile by at most its binding. Any attraction in DFT's layers is left out, unless single atoms gather into islands. A gas with a calculated vapour pressure counts as volatile above 1e-4 Pa, a sharp switch that can itself start or stop the growth. Only this cycle's own layers lend their curves, so another cycle on this face may crowd the same fragment differently. A molecule that may lie on top of the layer takes almost no room, so one that evaporates slowly can pile up past a layer. A metal complex's saddle is raised as its reactants are, and any other by the mean of its two sides. There are no hydrogen bonds between unlike species, so NH3 and H2O are hindered too much. In 5678 of our rev-vdW-DF2 calculations of a fragment or a saddle in a layer of another, made after this rule was chosen, the mean rise was 0.52 eV, and 0.80 eV by this rule, whose mean error was 0.50 eV (77% of the rises' mean size). 40% of those layers were of O, CO, Cl or F, and 75% on pure metals. A full layer can jam, since a step's products need their whole size in it, which can give a false lack of growth. Growth can be very sensitive to those sizes: making one residue 7% smaller cut one cycle's a hundredfold, and giving fragments that differ only in H their own sizes, in place of one, moved some onsets by over 200 K, in several functionals alike. The model also assumes that H crowds only H, that bare metal atoms crowd only each other, that a co-reactant's own O, N, halogen, Si, B, Al or Zn species crowd only each other (but for O beside a halide or oxide precursor), and that all the rest crowd each other. In DFT's layers those groups do crowd each other. The assumption stands in for a real layer's defects and for reactions on top of it, so the groups' amounts can add up to more than a real face holds. One further run has a single group. Where a layer was calculated in two cells, and its lone fragment binds more strongly in the wider one than in the narrower, that gain is left out, as is any smaller repulsion."}, "checks_against_measurements": ["This model missed our pass mark against published processes (70% of each outcome right, and temperatures within 50 K, better than guessing their median and 75% in order). So did an earlier version, whose cases guided its changes. It ran at its own doses, on flat faces, and is fitted to no case, but wasn't built blind to any. Growth counted, self-limited or not, at any temperature that the paper tried, unless one foreign solid stayed favoured. The figures are rev-vdW-DF2's. Its new cases are too few for a pass. Of 6 processes that grew the metal, it grew it in 3, but all of those are just old cases with one more dose. In 6 that grew an oxide or a nitride, it grew no metal, but nothing else either. For 7 precursors, its temperatures of decomposition were a mean 219 K from the published ones (42% of the absolute temperature; +162 K with its sign), or 120 K (23%; +40 K) if their carbon can become graphite, against 85 K for guessing their median. Many of the published ones are only upper bounds, and one is disputed. On the old cases, which are no test of the changes, it grew the metal in 19 of the 24 that did (RPBE in 4, and rev-vdW-DF2 in 2 if every adsorbate crowds every other), and wrongly in 3 of the 11 that didn't. It was off by 78 K (16%; +58 K) in 18 lowest reported temperatures of growth, against 47 K for guessing, and by 267 K (50%; +255 K) in 8 of decomposition, or 126 K (24%; +37 K) with graphite, against 86 K. Temperatures outside 50 to 650 °C count as those ends, and without graphite 9 of the 15 precursors didn't decompose below 650 °C. Most of the processes that grew the metal burn the ligands of Ru, Rh or Ir, and none confirms the model's growth from a chloride, or of a silicide or an aluminide.", "Against the tabulated enthalpies of 26 whole reactions of 12 precursors (halides, carbonyls and RuO₄), for each molecule of precursor, the mean absolute error was 1.57 eV (47% of the mean size) in rev-vdW-DF2, 1.59 (47%) in r²SCAN+rVV10, 1.94 (57%) in optB88-vdW and 1.76 (52%) in RPBE. Every one was too far uphill in every method, so the methods' spread doesn't show this error. VASP repeated three of them in all but RPBE, and was a further 0.05 to 0.36 eV uphill (2% to 13% of the error). In rev-vdW-DF2, 93 differences between them of over 0.3 eV (5.1 on average) were 15% off, and 95% had the right sign. So rev-vdW-DF2 missed our pass mark (0.5 eV and 15%). For 3 that burn two precursors' ligands, the mean absolute error was 5.53 eV (8.9% of the mean size) in rev-vdW-DF2, 4.46 (7.1%) in r²SCAN+rVV10, 5.67 (9.1%) in optB88-vdW and 4.88 (7.8%) in RPBE. So rev-vdW-DF2 missed our pass mark (the same).", "Against 15 barriers of small molecules on Ru, Rh, Ir and NiAl, derived from measurements (three are those of functionals that match molecular beams, one of them RPBE), the mean absolute error was 0.41 eV (46% of the mean size) in rev-vdW-DF2, 0.50 (55%) in r²SCAN+rVV10, 0.35 (39%) in optB88-vdW and 0.16 (18%) in RPBE. On average rev-vdW-DF2 put the 7 from the gas 0.56 eV (77%) too low, the 5 splittings on the surface 0.29 eV (31%) too low and the 3 recombinations 0.28 eV (22%) too high. In rev-vdW-DF2, 29 differences between them of over 0.2 eV (0.87 on average) were 58% off, and 86% had the right sign. So rev-vdW-DF2 missed our pass mark (0.2 eV and 25%, with differences under 50% off and 85% right in sign). RPBE met it. Trends between faces are barely tested. No measured case had a halogen, a precursor or a large ligand, or was on Mo or a silicide.", "Against 9 binding energies of H, O and small molecules on Ru, Rh and Ir, derived from measurements, the mean absolute error was 0.33 eV (29% of the mean size) in rev-vdW-DF2, 0.49 (43%) in r²SCAN+rVV10, 0.33 (29%) in optB88-vdW and 0.29 (25%) in RPBE. In rev-vdW-DF2, all of them were too strong. RPBE's error is mostly that of NH₃ and two alkanes, which it binds too weakly or not at all. So rev-vdW-DF2 missed our pass mark (0.2 eV and 25%, with differences under 50% off and 85% right in sign). Trends between faces are barely tested. No measured case had a halogen, a precursor or a large ligand, or was on Mo or a compound."], "this_network": {"fragments": 52, "steps": {"with a saddle": 81, "with an estimated top": 1}, "layers": 11}, "how_steps_are_given": "All are for the bare face, and count from reactants that lie apart, so crowding changes them. A rate is the constant times each reactant's coverage, and a landing's is for one site at its dose's pressure. The lists of fastest steps rank only scissions, chosen transfers and desorption, and not additions or most other reverse steps, which may be faster.", "cycle": {"simulation": "rev-vdW-DF2's at 225 °C", "outcome": "self-limited growth, with solid C favoured", "its last cycle's balance for each Ir atom, to two figures, without traces but with side reactions, which an endless supply of gas can make huge": "Ir(CH2CHCH2)(CO)3(g) + 0.91 H2(g) → Ir(s) + 0.35 CH2CCH2(g) + 0.1 C2H4(g) + 0.33 C2H2(g) + 3 CO(g) + 1.1 CH4(g)", "doubt": "On a real face they may stay, or react in another way.", "route": "One closed route along that cycle's net flows, for one unit of Ir. Others run beside it, so its net reaction needn't be the balance.", "net": {"reaction": "Ir(CH2CHCH2)(CO)3(g) + 7/2 H2(g) → Ir(s) + 3 CO(g) + 3 CH4(g)", "electronic energy, and free energy at 200, 300 and 400 °C with each gas at 1 bar, in eV": {"rev-vdW-DF2": [-1.45, -2.26, -2.5, -2.72], "r²SCAN+rVV10": [-1.68, -2.49, -2.73, -2.95], "optB88-vdW": [-1.49, -2.3, -2.54, -2.76], "RPBE": [-1.77, -2.58, -2.82, -3.04]}, "by_other_methods": {"about": "Enthalpy at 298 K, partly from measurement. The gases and the solid's free atoms are in each method, in Gaussians, with rev-vdW-DF2's vibrations. The atoms condense by their elements' measured enthalpies of sublimation (CRC Handbook, 2000), and a compound forms from its elements in rev-vdW-DF2. It has no spin–orbit coupling, whose lowering of a heavy atom would put deposition further downhill. No rate or simulation uses it. Against the tabulated enthalpies of 12 reductions of gaseous halides and oxides by H₂, the mean absolute error was 0.46 eV (20% of the mean size) in ωB97M-V, 0.55 (23%) in ωB97M(2) and 0.35 (15%) in CCSD(T). So ωB97M-V missed our pass mark (0.5 eV and 15%). On the 26 reactions by which the slabs' methods were checked, the mean absolute error was 0.72 eV (21% of the mean size) in ωB97M-V, 0.85 (25%) in ωB97M(2) and 0.32 (9.4%) in CCSD(T). On the 3 that burn ligands, the mean absolute error was 1.68 eV (2.7% of the mean size) in ωB97M-V, 1.68 (2.7%) in ωB97M(2) and 0.32 (2.1%) in CCSD(T) (on the 1 that gave a value). No scored case had Rh or Ir.", "enthalpy_at_25_°C_eV": {"CCSD(T)": -1.79, "ωB97M-V": -2.12, "ωB97M(2)": -1.24}}}, "doses": [{"dose": "Ir(CH2CHCH2)(CO)3", "sum": "Ir(CH2CHCH2)(CO)3(g) → Ir(s) + CHCHC* + 3 CO(g) + 3/2 H2(g)", "steps": [{"step": "Ir(CH2CHCH2)(CO)3(g) → Ir(CH2CHCH2)(CO)3*", "rev-vdW-DF2": [-3.91, 0.0, 3.7, 3.6, 3.6], "r²SCAN+rVV10": [-4.57, 0.0, 3.7, 3.6, 3.6], "optB88-vdW": [-3.78, 0.0, 3.7, 3.6, 3.6], "RPBE": [-1.8, 0.0, 3.7, 3.6, 3.6]}, {"step": "Ir(CH2CHCH2)(CO)3* → Ir(CH2CHCH)(CO)3* + H*", "rev-vdW-DF2": [0.03, 0.66, 7.8, 8.8, 9.5], "r²SCAN+rVV10": [-0.03, 0.59, 8.5, 9.4, 10.0], "optB88-vdW": [0.04, 0.77, 6.6, 7.8, 8.6], "RPBE": [0.11, 0.83, 6.0, 7.2, 8.2], "bonds_at_the_saddle": "C–H 1.47 Å", "log10_prefactor": 14.5}, {"step": "Ir(CH2CHCH)(CO)3* → Ir(CO)3* + CH2CHCH*", "rev-vdW-DF2": [-0.57, 0.0, 13.0, 13.1, 13.1], "r²SCAN+rVV10": [-0.59, 0.0, 13.0, 13.1, 13.1], "optB88-vdW": [-0.56, 0.04, 12.9, 12.9, 12.9], "RPBE": [-0.81, 0.0, 13.0, 13.1, 13.1], "bonds_at_the_saddle": "Ir–C 2.36 Å", "log10_prefactor": 13.1}, {"step": "Ir(CO)3* → Ir(CO)2* + CO*", "rev-vdW-DF2": [-0.28, 0.08, 12.1, 12.2, 12.3], "r²SCAN+rVV10": [-0.33, 0.08, 12.0, 12.2, 12.3], "optB88-vdW": [-0.31, 0.05, 12.4, 12.5, 12.6], "RPBE": [-0.39, 0.05, 12.4, 12.5, 12.6], "bonds_at_the_saddle": "Ir–C 2.45 Å", "log10_prefactor": 12.9}, {"step": "Ir(CO)2* → Ir(CO)* + CO*", "rev-vdW-DF2": [-0.04, 0.29, 9.3, 9.8, 10.2], "r²SCAN+rVV10": [-0.11, 0.22, 10.0, 10.4, 10.7], "optB88-vdW": [-0.03, 0.3, 9.2, 9.7, 10.1], "RPBE": [0.04, 0.43, 7.8, 8.6, 9.2], "bonds_at_the_saddle": "Ir–C 2.98 Å", "log10_prefactor": 12.4}, {"step": "CH2CHCH* → CH2CHC* + H*", "rev-vdW-DF2": [-0.2, 0.31, 10.7, 11.1, 11.4], "r²SCAN+rVV10": [-0.25, 0.27, 11.2, 11.5, 11.8], "optB88-vdW": [-0.16, 0.38, 10.0, 10.6, 11.0], "RPBE": [-0.17, 0.35, 10.4, 10.9, 11.2], "bonds_at_the_saddle": "C–H 1.50 Å", "log10_prefactor": 13.9}, {"step": "CH2CHC* → CHCHC* + H*", "rev-vdW-DF2": [0.11, 0.71, 6.8, 7.9, 8.7], "r²SCAN+rVV10": [0.0, 0.63, 7.6, 8.6, 9.3], "optB88-vdW": [0.18, 0.81, 5.6, 7.0, 7.9], "RPBE": [0.2, 0.8, 5.8, 7.1, 8.0], "bonds_at_the_saddle": "C–H 1.46 Å", "log10_prefactor": 14.1}, {"step": "Ir(CO)* → Ir* + CO*", "rev-vdW-DF2": [0.11, 0.48, 7.4, 8.2, 8.8], "r²SCAN+rVV10": [0.08, 0.45, 7.6, 8.4, 9.0], "optB88-vdW": [0.12, 0.52, 6.9, 7.9, 8.5], "RPBE": [0.26, 0.73, 4.7, 6.0, 7.0], "bonds_at_the_saddle": "Ir–C 2.27 Å", "log10_prefactor": 12.4}, {"step": "CO* → CO(g)", "times": "3", "rev-vdW-DF2": [2.18, 2.18, -6.5, -2.7, 0.0], "r²SCAN+rVV10": [2.43, 2.43, -9.2, -4.8, -1.8], "optB88-vdW": [2.13, 2.13, -6.0, -2.3, 0.4], "RPBE": [1.8, 1.8, -2.5, 0.7, 2.9], "log10_prefactor": 16.5}, {"step": "2 H* → H2*", "times": "3/2", "rev-vdW-DF2": [0.96, 1.01, 4.0, 6.0, 7.3], "r²SCAN+rVV10": [1.18, 1.19, 2.2, 4.4, 6.0], "optB88-vdW": [0.88, 0.95, 4.7, 6.5, 7.8], "RPBE": [0.77, 0.93, 4.9, 6.7, 7.9], "bonds_at_the_saddle": "H–H 0.76 Å", "log10_prefactor": 14.9}, {"step": "H2* → H2(g)", "times": "3/2", "rev-vdW-DF2": [0.05, 0.05, 11.1, 11.0, 11.0], "r²SCAN+rVV10": [0.06, 0.06, 11.0, 10.9, 10.9], "optB88-vdW": [0.06, 0.06, 11.0, 10.9, 10.9], "RPBE": [-0.02, 0.0, 11.8, 11.6, 11.5], "log10_prefactor": 11.4}, {"step": "Ir* → Ir(s)", "reaction_energy_eV": {"rev-vdW-DF2": -1.83, "r²SCAN+rVV10": -1.93, "optB88-vdW": -1.73, "RPBE": -1.72}}]}, {"dose": "H2", "sum": "CHCHC* + 5 H2(g) → 3 CH4(g)", "steps": [{"step": "H2(g) → H2*", "times": "5", "rev-vdW-DF2": [-0.05, 0.0, 5.8, 5.7, 5.7], "r²SCAN+rVV10": [-0.06, 0.0, 5.8, 5.7, 5.7], "optB88-vdW": [-0.06, 0.0, 5.8, 5.7, 5.7], "RPBE": [0.02, 0.02, 5.8, 5.7, 5.7]}, {"step": "H2* → 2 H*", "times": "5", "rev-vdW-DF2": [-0.96, 0.06, 10.7, 10.8, 10.9], "r²SCAN+rVV10": [-1.18, 0.0, 11.3, 11.3, 11.3], "optB88-vdW": [-0.88, 0.07, 10.6, 10.7, 10.8], "RPBE": [-0.77, 0.16, 9.6, 9.9, 10.1], "bonds_at_the_saddle": "H–H 0.76 Å", "log10_prefactor": 11.3}, {"step": "CHCHC* + H* → CH2CHC*", "rev-vdW-DF2": [-0.11, 0.59, 6.6, 7.7, 8.4], "r²SCAN+rVV10": [0.0, 0.63, 6.2, 7.4, 8.2], "optB88-vdW": [-0.18, 0.63, 6.2, 7.3, 8.2], "RPBE": [-0.2, 0.6, 6.5, 7.6, 8.4], "bonds_at_the_saddle": "C–H 1.46 Å", "log10_prefactor": 12.9}, {"step": "CH2CHC* + H* → CH2CHCH*", "rev-vdW-DF2": [0.2, 0.51, 7.6, 8.5, 9.2], "r²SCAN+rVV10": [0.25, 0.52, 7.5, 8.5, 9.1], "optB88-vdW": [0.16, 0.54, 7.3, 8.3, 9.0], "RPBE": [0.17, 0.51, 7.6, 8.5, 9.2], "bonds_at_the_saddle": "C–H 1.50 Å", "log10_prefactor": 13.0}, {"step": "CH2CHCH* + H* → CH2CHCH2*", "rev-vdW-DF2": [0.1, 0.58, 6.6, 7.7, 8.5], "r²SCAN+rVV10": [0.18, 0.61, 6.3, 7.4, 8.2], "optB88-vdW": [0.02, 0.6, 6.3, 7.5, 8.3], "RPBE": [0.01, 0.58, 6.6, 7.7, 8.4], "bonds_at_the_saddle": "C–H 1.47 Å", "log10_prefactor": 12.8}, {"step": "CH2CHCH2* → CH2CCH2* + H*", "rev-vdW-DF2": [-0.05, 0.4, 9.6, 10.1, 10.5], "r²SCAN+rVV10": [-0.11, 0.35, 10.1, 10.6, 10.9], "optB88-vdW": [0.02, 0.51, 8.5, 9.2, 9.7], "RPBE": [0.02, 0.49, 8.7, 9.4, 9.8], "bonds_at_the_saddle": "C–H 1.49 Å", "log10_prefactor": 13.6}, {"step": "CH2CCH2* → CH2CCH* + H*", "rev-vdW-DF2": [-0.16, 0.41, 9.6, 10.2, 10.6], "r²SCAN+rVV10": [-0.2, 0.37, 10.0, 10.5, 10.8], "optB88-vdW": [-0.1, 0.5, 8.6, 9.3, 9.8], "RPBE": [-0.1, 0.47, 8.9, 9.6, 10.1], "bonds_at_the_saddle": "C–H 1.45 Å", "log10_prefactor": 13.7}, {"step": "CH2CCH* → CH2C* + CH*", "rev-vdW-DF2": [-0.63, 0.81, 4.8, 6.3, 7.3], "r²SCAN+rVV10": [-0.77, 0.75, 5.4, 6.8, 7.7], "optB88-vdW": [-0.58, 0.85, 4.3, 5.9, 7.0], "RPBE": [-0.63, 0.81, 4.8, 6.3, 7.3], "bonds_at_the_saddle": "C–C 2.22 Å", "log10_prefactor": 13.4}, {"step": "CH2C* + H* → CH2CH*", "rev-vdW-DF2": [0.45, 0.62, 6.2, 7.3, 8.1], "r²SCAN+rVV10": [0.6, 0.64, 5.5, 6.8, 7.7], "optB88-vdW": [0.39, 0.65, 6.0, 7.1, 8.0], "RPBE": [0.42, 0.62, 6.3, 7.4, 8.2], "bonds_at_the_saddle": "C–H 1.39 Å", "log10_prefactor": 12.8}, {"step": "CH2CH* → C2H2* + H*", "rev-vdW-DF2": [-0.35, 0.32, 10.6, 11.1, 11.4], "r²SCAN+rVV10": [-0.48, 0.21, 11.8, 12.0, 12.2], "optB88-vdW": [-0.29, 0.42, 9.5, 10.2, 10.6], "RPBE": [-0.29, 0.38, 10.0, 10.5, 10.9], "bonds_at_the_saddle": "C–H 1.37 Å", "log10_prefactor": 13.8}, {"step": "C2H2* → 2 CH*", "rev-vdW-DF2": [-0.63, 0.63, 6.7, 7.7, 8.5], "r²SCAN+rVV10": [-0.71, 0.61, 6.9, 7.9, 8.7], "optB88-vdW": [-0.56, 0.67, 6.2, 7.4, 8.2], "RPBE": [-0.58, 0.66, 6.4, 7.5, 8.3], "bonds_at_the_saddle": "C–C 2.33 Å", "log10_prefactor": 13.3}, {"step": "CH* + H* → CH2*", "times": "3", "rev-vdW-DF2": [0.74, 0.82, 3.5, 5.1, 6.3], "r²SCAN+rVV10": [0.85, 0.91, 2.5, 4.3, 5.6], "optB88-vdW": [0.67, 0.78, 3.9, 5.5, 6.5], "RPBE": [0.67, 0.77, 4.0, 5.5, 6.6], "bonds_at_the_saddle": "C–H 1.13 Å", "log10_prefactor": 12.3}, {"step": "CH2* + H* → CH3*", "times": "3", "rev-vdW-DF2": [0.09, 0.4, 8.4, 9.2, 9.7], "r²SCAN+rVV10": [0.17, 0.41, 8.4, 9.1, 9.7], "optB88-vdW": [0.0, 0.43, 8.1, 8.9, 9.5], "RPBE": [-0.06, 0.39, 8.6, 9.3, 9.8], "bonds_at_the_saddle": "C–H 1.51 Å", "log10_prefactor": 12.7}, {"step": "CH3* + H* → CH4*", "times": "3", "rev-vdW-DF2": [0.13, 0.71, 5.5, 6.8, 7.7], "r²SCAN+rVV10": [0.25, 0.75, 5.1, 6.5, 7.4], "optB88-vdW": [0.08, 0.77, 4.9, 6.3, 7.3], "RPBE": [-0.22, 0.69, 5.7, 7.0, 7.9], "bonds_at_the_saddle": "C–H 1.51 Å", "log10_prefactor": 13.0}, {"step": "CH4* → CH4(g)", "times": "3", "rev-vdW-DF2": [0.14, 0.14, 11.4, 11.5, 11.5], "r²SCAN+rVV10": [0.19, 0.19, 10.9, 11.0, 11.1], "optB88-vdW": [0.18, 0.18, 11.0, 11.1, 11.2], "RPBE": [-0.09, 0.0, 13.0, 13.1, 13.1], "log10_prefactor": 12.7}]}]}, "competing_reactions": {"fastest_steps_of_each_reactant_and_ligand": {"Ir(CH2CHCH2)(CO)3*": [{"step": "Ir(CH2CHCH2)(CO)3* → Ir(CH2CHCH2)(CO)2* + CO*", "rev-vdW-DF2": [-0.74, 0.07, 12.3, 12.5, 12.6], "r²SCAN+rVV10": [-0.82, 0.09, 12.2, 12.3, 12.4], "optB88-vdW": [-0.81, 0.05, 12.5, 12.6, 12.7], "RPBE": [-1.06, 0.0, 13.0, 13.1, 13.1], "bonds_at_the_saddle": "Ir–O 2.81 Å", "log10_prefactor": 13.1}, {"step": "Ir(CH2CHCH2)(CO)3* → Ir(CH2CCH2)(CO)3* + H*", "rev-vdW-DF2": [-0.28, 0.44, 10.2, 10.7, 11.2], "r²SCAN+rVV10": [-0.32, 0.4, 10.6, 11.1, 11.5], "optB88-vdW": [-0.25, 0.51, 9.4, 10.1, 10.6], "RPBE": [-0.18, 0.52, 9.3, 10.0, 10.6], "bonds_at_the_saddle": "C–H 1.44 Å", "log10_prefactor": 14.6}, {"step": "Ir(CH2CHCH2)(CO)3* → Ir(CH2CHCH)(CO)3* + H*", "values": "as above"}, {"step": "Ir(CH2CHCH2)(CO)3* → Ir(CH2CHCH2)(CO)3(g)", "rev-vdW-DF2": [3.91, 3.91, -20.9, -13.8, -8.8], "r²SCAN+rVV10": [4.57, 4.57, -27.9, -19.6, -13.7], "optB88-vdW": [3.78, 3.78, -19.6, -12.7, -7.8], "RPBE": [1.8, 1.8, 1.6, 4.8, 7.0], "log10_prefactor": 20.6}], "H2*": [{"step": "H2* → H2(g)", "values": "as above"}, {"step": "H2* → 2 H*", "values": "as above"}], "CH2CHCH2*": [{"step": "CH2CHCH2* → CH2CCH2* + H*", "values": "as above"}, {"step": "CH2CHCH2* → CH2CHCH* + H*", "rev-vdW-DF2": [-0.1, 0.47, 8.6, 9.2, 9.7], "r²SCAN+rVV10": [-0.18, 0.43, 9.0, 9.6, 10.0], "optB88-vdW": [-0.02, 0.59, 7.3, 8.2, 8.8], "RPBE": [-0.01, 0.57, 7.5, 8.3, 8.9], "bonds_at_the_saddle": "C–H 1.47 Å", "log10_prefactor": 13.3}], "CO*": [{"step": "CO* → CO(g)", "values": "as above"}, {"step": "CO* → C* + O*", "rev-vdW-DF2": [1.25, 3.12, -20.5, -14.8, -10.8], "r²SCAN+rVV10": [1.18, 3.24, -21.8, -15.9, -11.8], "optB88-vdW": [1.36, 3.23, -21.7, -15.8, -11.7], "RPBE": [1.66, 3.49, -24.5, -18.1, -13.6], "bonds_at_the_saddle": "C–O 1.82 Å", "log10_prefactor": 12.6}]}, "the_precursor_alone": {"about": "One dose and purge of the precursor on the clean face at 400 °C, in rev-vdW-DF2's simulation.", "gases_given_off_less_taken_up_per_nm2": {"CO(g)": 3800, "C2H2(g)": 1600, "Ir(CH2CHCH2)(CO)3(g)": -1300, "H2(g)": 1200, "CH2CCH2(g)": 240, "C2H4(g)": 0.15}, "left_on_each_nm2": {"CHCHC*": 2.7, "C*": 0.86, "C2*": 0.42, "CHC*": 0.088}, "one_of_its_routes": "Ir(CH2CHCH2)(CO)3(g) → Ir(s) + 3/2 C2H2(g) + 3 CO(g) + H2(g)", "steps": [{"step": "Ir(CH2CHCH2)(CO)3(g) → Ir(CH2CHCH2)(CO)3*", "values": "as above"}, {"step": "Ir(CH2CHCH2)(CO)3* → Ir(CH2CHCH2)(CO)2* + CO*, with no saddle by assumption", "note": "Many starts of Ir(CH2CHCH2)(CO)3* fell apart as they relaxed on the learned potential PET-MAD, so the simulation lets it split and rejoin with no saddle, beside any path that has one. DFT didn't test that.", "reaction_energy_eV": {"rev-vdW-DF2": -0.74, "r²SCAN+rVV10": -0.82, "optB88-vdW": -0.81, "RPBE": -1.06}}, {"step": "Ir(CH2CHCH2)(CO)2* → Ir(CH2CHCH2)(CO)* + CO*", "rev-vdW-DF2": [-0.3, 0.28, 10.2, 10.7, 11.1], "r²SCAN+rVV10": [-0.33, 0.27, 10.3, 10.8, 11.1], "optB88-vdW": [-0.31, 0.24, 10.5, 11.0, 11.3], "RPBE": [-0.46, 0.19, 11.1, 11.5, 11.7], "bonds_at_the_saddle": "Ir–C 3.12 Å", "log10_prefactor": 13.2}, {"step": "Ir(CH2CHCH2)(CO)* → Ir(CH2CHCH2)* + CO*", "rev-vdW-DF2": [-0.16, 0.22, 10.5, 10.9, 11.2], "r²SCAN+rVV10": [-0.19, 0.19, 10.8, 11.2, 11.4], "optB88-vdW": [-0.18, 0.19, 10.7, 11.1, 11.3], "RPBE": [-0.32, 0.18, 10.9, 11.2, 11.4], "bonds_at_the_saddle": "Ir–C 2.68 Å", "log10_prefactor": 12.8}, {"step": "Ir(CH2CHCH2)* → Ir(CH2CHCH)* + H*", "rev-vdW-DF2": [0.27, 0.88, 4.0, 5.5, 6.5], "r²SCAN+rVV10": [0.2, 0.84, 4.5, 5.8, 6.8], "optB88-vdW": [0.33, 0.98, 3.0, 4.6, 5.7], "RPBE": [0.59, 1.18, 0.8, 2.8, 4.2], "bonds_at_the_saddle": "C–H 1.45 Å", "log10_prefactor": 13.2}, {"step": "Ir(CH2CHCH)* → Ir* + CH2CHCH*", "rev-vdW-DF2": [0.17, 0.84, 3.4, 4.9, 6.0], "r²SCAN+rVV10": [0.16, 0.88, 3.0, 4.6, 5.7], "optB88-vdW": [0.22, 0.88, 3.0, 4.6, 5.7], "RPBE": [0.46, 1.17, 0.0, 2.1, 3.6], "bonds_at_the_saddle": "Ir–C 2.78 Å", "log10_prefactor": 12.3}, {"step": "CH2CHCH* → CH2CHC* + H*", "values": "as above"}, {"step": "CH2CHC* → CHCHC* + H*", "values": "as above"}, {"step": "CHCHC* → CHC* + CH*", "rev-vdW-DF2": [0.0, 1.27, 0.6, 2.9, 4.5], "r²SCAN+rVV10": [-0.08, 1.32, 0.2, 2.5, 4.1], "optB88-vdW": [0.05, 1.3, 0.4, 2.7, 4.3], "RPBE": [0.01, 1.29, 0.5, 2.8, 4.4], "bonds_at_the_saddle": "C–C 2.00 Å", "log10_prefactor": 14.1}, {"step": "CHC* + H* → C2H2*", "rev-vdW-DF2": [-0.56, 0.78, 5.0, 6.4, 7.4], "r²SCAN+rVV10": [-0.46, 0.82, 4.5, 6.0, 7.1], "optB88-vdW": [-0.61, 0.83, 4.4, 5.9, 7.0], "RPBE": [-0.61, 0.81, 4.7, 6.1, 7.1], "bonds_at_the_saddle": "C–H 1.48 Å", "log10_prefactor": 13.2}, {"step": "CO* → CO(g)", "times": "3", "values": "as above"}, {"step": "2 CH* → C2H2*", "times": "1/2", "rev-vdW-DF2": [0.63, 1.26, -0.6, 1.8, 3.5], "r²SCAN+rVV10": [0.71, 1.31, -1.2, 1.3, 3.0], "optB88-vdW": [0.56, 1.23, -0.3, 2.0, 3.6], "RPBE": [0.58, 1.23, -0.3, 2.0, 3.6], "bonds_at_the_saddle": "C–C 2.33 Å", "log10_prefactor": 12.9}, {"step": "C2H2* → C2H2(g)", "times": "3/2", "rev-vdW-DF2": [3.06, 3.06, -14.7, -9.2, -5.3], "r²SCAN+rVV10": [3.38, 3.38, -18.1, -12.0, -7.7], "optB88-vdW": [2.89, 2.89, -13.0, -7.7, -4.0], "RPBE": [2.31, 2.31, -6.8, -2.6, 0.3], "log10_prefactor": 17.7}, {"step": "2 H* → H2*", "values": "as above"}, {"step": "H2* → H2(g)", "values": "as above"}, {"step": "Ir* → Ir(s)", "values": "as above"}]}, "by_thermodynamics": {"Ir(CH2CHCH2)(CO)3": {"reaction": "Ir(CH2CHCH2)(CO)3(g) → Ir(s) + 13/4 C(s) + 3/2 CO2(g) + 5/4 CH4(g)", "electronic energy, and free energy at 200, 300 and 400 °C with each gas at 1 bar, in eV": {"rev-vdW-DF2": [-3.53, -4.22, -4.36, -4.49], "r²SCAN+rVV10": [-3.64, -4.33, -4.47, -4.6], "optB88-vdW": [-3.45, -4.14, -4.28, -4.41], "RPBE": [-2.73, -3.43, -3.56, -3.69]}}, "H2": "none"}, "decomposition_in_the_gas": {"method": "Single points in Gaussian bases in our DFT code, on PBE0-D3(BJ) structures, for the single steps that a search with the learned potential OrbMol-v2 found likeliest. Saddles have transition-state theory's rates, and bonds that break without one a ceiling, from rejoining at every collision. Surfaces, chains and routes of several steps aren't counted, and can be far faster. Against 5 measured rates of silanes' and aluminium alkyls' eliminations at high pressure, the rates were off by a mean factor of 18.1 in ωB97M-V, 19.8 in PBE0-D3(BJ) and 86.0 in r²SCAN-D4. So ωB97M-V missed our pass mark (tenfold, with differences under 50% off and 85% right in sign). No transition metal's rate was checked, nor the slowing at low pressure. These rates aren't in the simulation.", "Ir(CH2CHCH2)(CO)3": {"fastest_at_400_°C": "Ir(CH2CHCH2)(CO)3 → Ir(CH2CHCH2)(CO)2 + CO", "log10 of a ceiling on the calculated channels' forward rate per second at 200, 300 and 400 °C": {"ωB97M-V": [6.3, 6.6, 6.7], "PBE0-D3(BJ)": [5.6, 6.2, 6.6], "r²SCAN-D4": [5.3, 6.1, 6.5], "ωB97M(2)": [5.9, 6.4, 6.7], "CCSD(T)": [6.3, 6.7, 6.7]}}, "H2": {"fastest_at_400_°C": "H2 → 2 H", "log10 of a ceiling on the calculated channels' forward rate per second at 200, 300 and 400 °C": {"ωB97M-V": [-39.8, -31.6, -25.8], "PBE0-D3(BJ)": [-38.0, -30.1, -24.5], "r²SCAN-D4": [-39.4, -31.3, -25.6], "ωB97M(2)": [-39.8, -31.6, -25.8], "CCSD(T)": [-40.2, -31.9, -26.1]}}}}, "simulated_growth": {"about": "Simulated every 25 °C. Growth is the metal's atoms a nm² in the last cycle, and counts from 0.15. It's unlimited, as in chemical vapour deposition, if it's over 30 or if a dose of the precursor by itself still deposits over a quarter as much after 200 to 1,900 s of it, on the shared steps, which lack any traps or routes that this cycle's add. That deposit may then still be changing, by tenfold or more. What one reactant deposits otherwise is named at about that share, and etching is a net loss of the metal. Such rates assume an endless supply of gas. Self-limited growth needn't be saturated, since the cycle may clear the residues that stop a reactant by itself. A window is where growth is self-limited, the metal's share of the deposit is within 9 at.% of the film's, the precursor doesn't go on depositing with its residues, and no foreign solid is named. One is named only if it's favoured at the end of every dose (in unlimited growth, of the precursor's), among the elements and the incomplete set of compounds, nearly all binary, that were calculated. The face also has to hold over one atom a nm² of each of its foreign elements, even if only in whole ligands, so a solid may be favoured within a window too. Of several, the one that gains most for each of its atoms is named, though another may be more stable. The precursor's part of a deposit is its metal, and that co-reactant's is all the rest. A rise from one length to the next is steep if each usual dose's length adds over 0.15 atoms a nm², and over a quarter of the usual growth. Growth doesn't count as self-limited where that part passes 45 atoms a nm² (80 for the precursor on a metal, with a co-reactant of Si or B, or with one of Al or Zn where the precursor alone deposits under 0.15) with or after a steep rise, even if it then levels off. Where the hundredfold dose gave under 45, but over 13.5 and over 22.5 times the usual growth, a dose 1,000 times as long was run too, which counts only if its own rise is steep. All those runs start from the clean face, which a longer dose can poison sooner, so a rise can be missed. The amounts are given up to 400 °C, and not for the further runs. All four functionals put every checked deposition from a halide, a carbonyl or RuO4 too far uphill, by about half of its enthalpy's mean size, so a lack of growth, or etching, may be false even where they agree.", "doubt": "The precursor's carbon has no sink in the model's main runs, so any that stays shuts the face, and limits the growth by assumption. A lack of deposition by the precursor alone, or a window's upper end, is therefore no sign that it's stable. In the other limit, if its carbon can also become graphite with no barrier, which may be too easy, the precursor alone first goes on depositing at 75 °C in rev-vdW-DF2. Only thresholds tell the two apart, so it may still rise in step with the dose.", "rev-vdW-DF2": {"outcomes": {"50 °C": "no growth of Ir", "75 to 175 °C": "unlimited growth, with solid C favoured", "200 to 250 °C": "self-limited growth, with solid C favoured", "275 to 650 °C": "unlimited growth, with solid C favoured"}, "°C": [200, 250, 350, 400], "Ir in a cycle": [2.8, 1300], "Ir from the precursor alone, with no sink for its carbon": [140, 1300], "Ir from the precursor alone, if its residues can form solids, and its carbon graphite, with no barrier": [1400], "atoms a nm² in a cycle with longer doses of Ir(CH2CHCH2)(CO)3": {"250 °C": {"times as long": [10], "Ir": [11, 60]}}, "C left in broken ligands by its first dose": [11, 10], "at_50_°C_where_the_cycles_give_no_growth": {"most_limiting_step": "Ir(CO)* → Ir* + CO*, in the dose and purge of H2. Its barrier on the bare face is 0.48 eV. Made ten times faster both ways, it raises the growth a few cycles later from 0.005 to 0.022, the most of 1 tried that pile up no residue. Over the last 20 of 200 more cycles the mean growth is 0.014 with that haste, and 0.0055 without. It makes a bare adatom, which real growth may not need."}}, "r²SCAN+rVV10": {"outcomes": {"50 to 100 °C": "no growth of Ir", "125 to 250 °C": "unlimited growth, with solid C favoured", "275 to 300 °C": "self-limited growth", "325 to 650 °C": "unlimited growth, with solid C favoured"}, "°C": [200, 250, 350, 400], "Ir in a cycle": [5.4, 110, 220], "Ir from the precursor alone, with no sink for its carbon": [5.4, 22, 210], "Ir from the precursor alone, if its residues can form solids, and its carbon graphite, with no barrier": [5.5, 110, 220], "atoms a nm² in a cycle with longer doses of Ir(CH2CHCH2)(CO)3": {"300 °C": {"times as long": [10], "Ir": [22]}}, "at_100_°C_where_the_cycles_give_no_growth": {"most_limiting_step": "CO* → CO(g), in the dose and purge of Ir(CH2CHCH2)(CO)3. Its barrier on the bare face is 2.43 eV. Made ten times faster both ways, it raises the growth a few cycles later from 0.1 to 1.7, the most of 6 tried that pile up no residue. Over the last 20 of 200 more cycles the mean growth is 1.7 with that haste, and 0.1 without."}}, "optB88-vdW": {"outcomes": {"50 °C": "no growth of Ir", "75 to 100 °C": "unlimited growth, with solid C favoured", "125 to 250 °C": "self-limited growth, with solid C favoured", "275 to 650 °C": "unlimited growth, with solid C favoured"}, "°C": [200, 250, 350, 400], "Ir in a cycle": [1400], "Ir from the precursor alone, with no sink for its carbon": [170, 1400], "Ir from the precursor alone, if its residues can form solids, and its carbon graphite, with no barrier": [1400], "atoms a nm² in a cycle with longer doses of Ir(CH2CHCH2)(CO)3": {"125 °C": {"times as long": [10], "Ir": [1.6]}, "150 °C": {"times as long": [10], "Ir": [3.3]}, "250 °C": {"times as long": [10], "Ir": [77]}}, "still_changing_in_the_last_cycle": "100 °C", "C left in broken ligands by its first dose": [11, 9.3], "at_50_°C_where_the_cycles_give_no_growth": {"most_limiting_step": "Ir(CO)* → Ir* + CO*, in the dose and purge of H2. Its barrier on the bare face is 0.52 eV. Made ten times faster both ways, it raises the growth a few cycles later from 0.018 to 0.054, the most of 3 tried that pile up no residue. Over the last 20 of 200 more cycles the mean growth is 0.046 with that haste, and 0.018 without. It makes a bare adatom, which real growth may not need."}}, "RPBE": {"outcomes": {"50 to 150 °C": "no growth of Ir", "175 to 650 °C": "unlimited growth, with solid C favoured"}, "°C": [200, 250, 350, 400], "Ir in a cycle": [0, 0.0074, 0.94, 6.2, 41, 340, 1900], "Ir from the precursor alone, with no sink for its carbon": [0, 0, 0.46, 5.9, 41, 340, 1900], "Ir from the precursor alone, if its residues can form solids, and its carbon graphite, with no barrier": [0, 0, 0.48, 6.0, 40, 360, 2300], "C left in broken ligands by its first dose": [0, 0.75, 5.5, 4.4, 4.0], "at_150_°C_where_the_cycles_give_no_growth": {"left_on_each_nm2": {"Ir(CH2CHCH2)*": 4.0}, "most_limiting_step": "Ir(CH2CHCH2)* → Ir(CH2CCH2)* + H*, in the dose and purge of H2. Its barrier on the bare face is 1.42 eV. Made ten times faster both ways, it raises the growth a few cycles later from 0.0074 to 0.062, the most of 12 tried that pile up no residue. Over the last 20 of 200 more cycles the mean growth is 0.062 with that haste, and 0.0074 without."}}, "rev-vdW-DF2, if every adsorbate crowds every other": {"50 to 75 °C": "no growth of Ir", "100 °C": "unlimited growth, with solid C favoured", "125 °C": "self-limited growth, with solid C favoured", "150 to 175 °C": "growth, with solid C favoured; the deposit rises steeply with a longer dose of Ir(CH2CHCH2)(CO)3, to several layers", "200 to 650 °C": "unlimited growth, with solid C favoured"}}, "one_simulated_cycle": {"about": "Only the largest amounts are given.", "doses": [{"dose": "Ir(CH2CHCH2)(CO)3", "gases_given_off_less_taken_up": {"CO(g)": 19, "H2(g)": 7.0, "C2H2(g)": 2.1}, "left_after_its_purge": {"CHCHC*": 4.2, "CH*": 0.13}}, {"dose": "H2", "gases_given_off_less_taken_up": {"CH4(g)": 6.8, "C2H4(g)": 0.64, "CH2CCH2(g)": 0.33}, "left_after_its_purge": {"CH*": 2.7, "C*": 0.83}}]}, "simulated_window_up_to_400_°C": {"rev-vdW-DF2": "none", "optB88-vdW": "none", "RPBE": "none", "rev-vdW-DF2, if every adsorbate crowds every other": "none", "self-limited growth, without the window's other conditions": {"rev-vdW-DF2": "200 to 250 °C", "optB88-vdW": "125 to 250 °C", "RPBE": "none"}}}